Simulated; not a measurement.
{"title": "SiH₂CH₃* → SiH(CH₃)* + H*, at the two atoms of one dimer (Si–SiH₂CH₃ and Si–H) on Si(001)-2×1", "sort": "decomposition of an adsorbed fragment", "process": "epitaxy on Si from the vapour, or its doping, pretreatment or contamination", "equation": "SiH₂CH₃* → SiH(CH₃)* + H*", "surface": "Si(001)-2×1: rows of dimers, eight to a cell. It is clean but for the reacting site. The site is the two atoms of one dimer (Si and Si), of which the first bears SiH₂CH₃ and the second H. In the equation, * marks a group on the surface.", "series": [{"series": "decomposition of an adsorbed fragment, as the reaction changes (crystal: Si; face: (001)-2×1; cover of the other sites: none; site: the two atoms of one dimer; other atom's group: H)", "what_changes": "the reaction", "here": "SiH₂CH₃* → SiH(CH₃)* + H*, at the two atoms of one dimer (Si–SiH₂CH₃ and Si–H)"}, {"series": "decomposition of an adsorbed fragment, as the crystal changes (reaction: SiH₂CH₃* → SiH(CH₃)* + H*; face: (001)-2×1; cover of the other sites: none; site: the two atoms of one dimer; other atom's group: H)", "what_changes": "the crystal", "here": "Si, at the two atoms of one dimer (Si–SiH₂CH₃ and Si–H)"}, {"series": "decomposition of an adsorbed fragment, as the crystal changes (reaction: SiH₂CH₃* → SiH(CH₃)* + H*; face: (001)-2×1; cover of the other sites: none; other atom's group: H; strain: that of growth on Si; at the two atoms of one dimer (Si–SiH₂CH₃ and Si–H))", "what_changes": "the crystal", "here": "Si"}, {"series": "decomposition of an adsorbed fragment, as the face changes (reaction: SiH₂CH₃* → SiH(CH₃)* + H*; crystal: Si; cover of the other sites: none; other atom's group: H)", "what_changes": "the face", "here": "(001)-2×1, at the two atoms of one dimer (Si–SiH₂CH₃ and Si–H)"}, {"series": "decomposition of an adsorbed fragment, as the site changes (reaction: SiH₂CH₃* → SiH(CH₃)* + H*; crystal: Si; face: (001)-2×1; cover of the other sites: none; other atom's group: H)", "what_changes": "the site", "here": "at the two atoms of one dimer (Si–SiH₂CH₃ and Si–H)"}, {"series": "decomposition of an adsorbed fragment, as the top layers change (reaction: SiH₂CH₃* → SiH(CH₃)* + H*; crystal: Si; face: (001)-2×1; cover of the other sites: none; site: the two atoms of one dimer; other atom's group: H)", "what_changes": "the top layers", "here": "the crystal's own, at the two atoms of one dimer (Si–SiH₂CH₃ and Si–H)"}], "method": {"slab": "The slab has 7 atomic layers, and was built at the bulk's r²SCAN+rVV10 lattice constants. Its lowest two layers are held, as is the underside's ending of H. The top's reconstruction and cover were chosen, and weren't tested against others. For this record DFT relaxed all but the 64 held atoms of the slab's 152 (Si₁₁₃CH₃₈), in a periodic cell of 15.37 by 15.37 Å at 90° (2.36 nm²) that is 25 Å high.", "dft": "Plane-wave PAW DFT in our DFT code, with a cutoff of 510 eV (around which the plane waves fade out), the single k-point (0.25, 0.25), Gaussian smearing of 0.02 eV and a dipole correction. Structures were converged on r²SCAN+rVV10's own forces, to 0.03 eV/Å unless a doubt says otherwise, by our optimiser, in which a learned potential only chooses the next point. Each energy is then a single point with a search for lower electronic states, magnetic ones included. The values in HSE06-D3(BJ), rev-vdW-DF2 and RPBE are such single points on r²SCAN+rVV10's structures, and not those methods' own minima or saddles. RPBE has no dispersion term, so can put a state that dispersion binds, as it does a large adsorbed molecule, far too high.", "search": "Paths were searched with the potential PET-MAD (PET-MAD-S 1.6, learned from r²SCAN without spin), with D3(BJ) added. From 13 choices of reacting atoms it relaxed 112 poses with the bonds half made, tried to climb from 16 of them to saddles, and drove the bonds from 10 other starts, and found 13 paths, repeats included. The choices were of these sorts: the group's H moves to a surface Si atom that is two bonds from its site, and its Si atom bonds to a surface Si atom that is bonded to its site; the group's H moves to a surface Si atom that is two bonds from its site, and its Si atom bonds to a surface Si atom that is two bonds from its site; the group's H moves to a surface Si atom that is two bonds from its site, and its Si atom bonds to a surface Si atom that is three or more bonds from its site; the group's H moves to a surface Si atom that is three or more bonds from its site, and its Si atom bonds to a surface Si atom that is bonded to its site; the group's H moves to a surface Si atom that is three or more bonds from its site, and its Si atom bonds to a surface Si atom that is two bonds from its site; the group's H moves to a surface Si atom that is three or more bonds from its site, and its Si atom bonds to a surface Si atom that is three or more bonds from its site. 4 of the lowest paths were then tried in DFT. The record gives one that runs downhill from the gas if there is one, and otherwise the lowest, preferring those without side reactions. Each saddle has a negative curvature in DFT, and was followed down on both sides. A lower path, or another reaction altogether, may exist.", "zero_point_terms": "They are harmonic, from the vibrations of 16 atoms at and around the reacting bonds, with all the others held. Each is for r²SCAN+rVV10's own states, and needn't suit a method whose value is between others.", "warnings": "The optimiser's points go through the program's interface for dynamics, which can warn of a trajectory's energy whenever the search jumps to an unrelated structure. A real change of electronic state at a given structure shows against its single point, and is then listed as a doubt."}, "known_errors": ["This sort of step missed our check against measurements. Against a barrier that we estimated from the measured lifetime of SiH₃ on Si(001) and an assumed prefactor, with zero-point terms added and the lowest of our mechanisms, r²SCAN+rVV10 was 0.34 eV too low (36% of its size). On the same structures the error was 0.34 eV (37%) in HSE06-D3(BJ), 0.53 eV (56%) in rev-vdW-DF2, 0.40 eV (43%) in RPBE.", "In 94 random steps of this kind, a second search with two to four times the tries found a path more than 0.1 eV lower, or one with no barrier, in 6, where barriers averaged 1.0 eV. Six slower ones hadn't ended, and neither search can find a mechanism that wasn't among its routes.", "On our structures, mostly of non-metals, VASP's single points repeated 133 of r²SCAN+rVV10's barriers to 0.008 eV on average (1% of their mean size), and 159 reaction energies to 0.012 eV (1%). A finer k-mesh moved such values by under 0.01 eV on average (under 1%), and by 0.17 eV at most.", "Energies are electronic ones, extrapolated to no smearing, with no zero-point, thermal or entropy terms and no spin–orbit coupling. They hold for this slab and coverage, and the slab's size wasn't varied for this case."], "doubts": ["Some of these results are doubtful; see the notes after them."], "reacting_bonds": {"site_and_mechanism": "the group's H moves to a surface Si atom that is three or more bonds from its site, and its Si atom bonds to a surface Si atom that is two bonds from its site", "bonds_to_form": ["H151–Si10", "Si146–Si15"], "bonds_to_break": ["Si146–H151"]}, "outcome": "Two saddles were found on the path.", "values": [{"quantity": "barrier", "definition": "The energy of saddle 2 less that of the surface before the step. It's the path's largest rise from a minimum to a later saddle. The path itself starts 0.21 eV above the latter, and no barrier between those two was calculated. In HSE06-D3(BJ), rev-vdW-DF2 and RPBE, another of the path's saddles or minima gives a larger value, which is the one given.", "eV": {"r²SCAN+rVV10": 0.92, "HSE06-D3(BJ)": 0.98, "rev-vdW-DF2": 1.01, "RPBE": 1.1}, "agreement": "The slab's 3 methods with dispersion span 0.09 eV, or 10% of r²SCAN+rVV10's value.", "zero_point_term_to_add_eV": {"r²SCAN+rVV10": -0.04}}, {"quantity": "reverse barrier", "definition": "The energy of saddle 2 less that of the path's end. It's the largest such rise on the way back from the path's end. In HSE06-D3(BJ), rev-vdW-DF2 and RPBE, another of the path's saddles or minima gives a larger value, which is the one given.", "eV": {"r²SCAN+rVV10": 1.59, "HSE06-D3(BJ)": 1.51, "rev-vdW-DF2": 1.32, "RPBE": 1.43}, "agreement": "The slab's 3 methods with dispersion span 0.27 eV, or 17% of r²SCAN+rVV10's value.", "zero_point_term_to_add_eV": {"r²SCAN+rVV10": -0.04}}, {"quantity": "reaction energy", "definition": "The energy of the path's end less that of the surface before the step. It's negative where the step releases energy. The product is the minimum in which this path ends, relaxed again from a start with unpaired spins, and may not be the lowest.", "eV": {"r²SCAN+rVV10": -0.67, "HSE06-D3(BJ)": -0.53, "rev-vdW-DF2": -0.32, "RPBE": -0.34}, "agreement": "The slab's 3 methods with dispersion agree on the sign, and span 0.35 eV, or 52% of r²SCAN+rVV10's value. RPBE, without dispersion, has the same sign as r²SCAN+rVV10.", "zero_point_term_to_add_eV": {"r²SCAN+rVV10": 0.0}}, {"quantity": "reaction energy to the lowest product found", "definition": "The same equation's energy, to the lowest product of a separate search over sites and conformers, which was built by rule and relaxed by DFT. No path to that product was calculated. This case's series take this value. Its route or site, before it relaxed: the group's Si atom bridges to a Si atom of the next dimer along the row, and what it loses takes that dimer's other atom. In it Si15 is bonded to Si27, Si16, Si146 and Si31; Si16 is bonded to H151, Si28, Si32 and Si15; Si146 is bonded to H152, C147, Si11 and Si15; H151 is bonded to Si16.", "eV": {"r²SCAN+rVV10": -0.88, "HSE06-D3(BJ)": -0.8, "rev-vdW-DF2": -0.73, "RPBE": -0.76}, "agreement": "The slab's 3 methods with dispersion agree on the sign, and span 0.15 eV, or 17% of r²SCAN+rVV10's value. RPBE, without dispersion, has the same sign as r²SCAN+rVV10."}], "rate_constants": {"about": "log₁₀ of rates in s⁻¹ over one saddle at one site, by harmonic transition-state theory. Each takes its method's energies, and r²SCAN+rVV10's quantum vibrations of the atoms that the zero-point terms cover, with those under 50 cm⁻¹ raised to that. The spread is that of the methods with dispersion. It isn't the whole error, since tunnelling, other paths, anharmonic motion and the other atoms' entropy are left out. None is given where a barrier is too low for the theory, or from a molecule that the method binds by under 3kT. They haven't been checked against measurements, and aren't rates of growth or etching.", "tables": [{"of": "From the surface before the step over saddle 2. In HSE06-D3(BJ) and rev-vdW-DF2 another saddle or minimum gives a larger rise, so there the step is probably slower.", "rates": [{"celsius": 400, "log10_per_second": {"r²SCAN+rVV10": 5.8, "HSE06-D3(BJ)": 5.7, "rev-vdW-DF2": 6.1, "RPBE": 4.7}, "spread_in_decades": 0.4}, {"celsius": 600, "log10_per_second": {"r²SCAN+rVV10": 7.4, "HSE06-D3(BJ)": 7.2, "rev-vdW-DF2": 7.5, "RPBE": 6.5}, "spread_in_decades": 0.3}, {"celsius": 800, "log10_per_second": {"r²SCAN+rVV10": 8.3, "HSE06-D3(BJ)": 8.2, "rev-vdW-DF2": 8.5, "RPBE": 7.6}, "spread_in_decades": 0.3}, {"celsius": 1000, "log10_per_second": {"r²SCAN+rVV10": 9.0, "HSE06-D3(BJ)": 8.9, "rev-vdW-DF2": 9.1, "RPBE": 8.4}, "spread_in_decades": 0.2}]}, {"of": "Backwards from the path's end over saddle 2. In HSE06-D3(BJ) and rev-vdW-DF2 another saddle or minimum gives a larger rise, so there the step is probably slower.", "rates": [{"celsius": 400, "log10_per_second": {"r²SCAN+rVV10": 1.6, "HSE06-D3(BJ)": 2.5, "rev-vdW-DF2": 4.5, "RPBE": 3.0}, "spread_in_decades": 2.9}, {"celsius": 600, "log10_per_second": {"r²SCAN+rVV10": 4.3, "HSE06-D3(BJ)": 5.0, "rev-vdW-DF2": 6.5, "RPBE": 5.4}, "spread_in_decades": 2.2}, {"celsius": 800, "log10_per_second": {"r²SCAN+rVV10": 6.0, "HSE06-D3(BJ)": 6.6, "rev-vdW-DF2": 7.8, "RPBE": 6.9}, "spread_in_decades": 1.8}, {"celsius": 1000, "log10_per_second": {"r²SCAN+rVV10": 7.2, "HSE06-D3(BJ)": 7.7, "rev-vdW-DF2": 8.7, "RPBE": 7.9}, "spread_in_decades": 1.5}]}]}, "notes": ["The search met a form of the surface 0.04 eV below the one that it began from, and energies count from the lower. A state that doesn't share that form may be too high by about as much.", "Where two minima follow each other on the path, the saddle between them wasn't located. They can differ in conformation or in bonding.", "The first search's path had its top at +0.92 eV from the surface before the step in r²SCAN+rVV10, and a saddle at which none of the step's bonds was clearly changing. So the search was repeated from another seed. That gave a path whose saddles and end reach +0.99 eV, and whose last energy, with any further reactions, is -0.67 eV. It was less sound or not clearly better, so this record gives the first. The first's last energy is -0.67 eV.", "HSE06-D3(BJ)'s values are less sure, since the program warned of the surface before the step, saddle 1, saddle 2 and the path's end (dispersion reference change)."], "states": {"about": "All of these are r²SCAN+rVV10's, unless a key names another method. An atom's number is its place in the cell, and a bonded neighbour is any atom within about 1.3 times the sum of the covalent radii, which at a saddle can be a mere contact. Energies count from the surface before the step, with any arriving gas far away. An imaginary wavenumber is from DFT's curvature along a direction that the optimiser's model gave, so its size is a lower limit. Stiff vibrations are the harmonic ones above 1300 cm⁻¹, of the atoms around the reacting bonds alone. Bader's charges are left out where their basins were doubtful, and on a slab with covalent bonds between like atoms, where their signs can mislead. Löwdin's are on another scale, and are too positive by the electrons that their orbitals miss, as their mean shows. Atoms' moments are Hirshfeld's. A slab's gap and edges are those of the whole thin slab at its k-points, surface states and underside included, so they aren't the material's own. Those points omit Γ, so they can overstate even the slab's gap, and serve only to compare states. The dipole is the whole cell's, and is positive where its positive end is on top.", "in_order": [{"state": "the surface before the step", "is": "a minimum", "energy_eV": 0.0, "lengths_Å": {"H151–Si10": 6.24, "Si146–Si15": 4.83, "Si146–H151": 1.49}, "stiff_vibrations_per_cm": [1441, 1450, 2191, 2198, 3011, 3089, 3104], "bonded_neighbours_Å": {"Si10": "Si22 2.33, Si26 2.33, Si9 2.34", "Si15": "Si16 2.32, Si31 2.33, Si27 2.33", "Si146": "H151 1.49, H152 1.49, C147 1.87, Si11 2.34", "H151": "Si146 1.49"}, "loewdin_charges_e": {"Si10": 0.24, "Si15": 0.23, "Si146": 0.62, "H151": -0.07, "mean of all atoms": 0.04}, "gap_eV": {"r²SCAN+rVV10": 0.65, "HSE06-D3(BJ)": 1.03}, "band_edges_from_the_vacuum_eV": {"r²SCAN+rVV10": {"highest_filled": -5.26, "lowest_empty": -4.61}, "HSE06-D3(BJ)": {"highest_filled": -5.43, "lowest_empty": -4.4}}, "dipole_e_Å": -0.17}, {"state": "the path's start", "is": "a minimum", "energy_eV": 0.21, "lengths_Å": {"H151–Si10": 3.8, "Si146–Si15": 4.58, "Si146–H151": 1.49}}, {"state": "saddle 1", "is": "a saddle", "energy_eV": 0.87, "lengths_Å": {"H151–Si10": 1.63, "Si146–Si15": 4.49, "Si146–H151": 2.0}, "angles_deg": {"Si146–H151–Si10": 152, "H151–Si146–Si15": 108}, "imaginary_wavenumber_per_cm": 754, "stiff_vibrations_per_cm": [1318, 1432, 1433, 2179, 3019, 3102, 3113], "bonded_neighbours_Å": {"Si10": "H151 1.63, Si22 2.34, Si26 2.35, Si9 2.44", "Si15": "Si16 2.31, Si31 2.37, Si27 2.39", "Si146": "H152 1.49, C147 1.87, Si11 2.35", "H151": "Si10 1.63"}, "loewdin_charges_e": {"Si10": 0.14, "Si15": -0.15, "Si146": 0.56, "H151": -0.08, "mean of all atoms": 0.04}, "moments_muB": {"cell": -2.0, "Si9": -0.62, "Si146": -0.35, "Si10": -0.23}, "gap_eV": {"r²SCAN+rVV10": 0.46, "HSE06-D3(BJ)": 0.7}, "dipole_e_Å": 0.05}, {"state": "intermediate 1", "is": "a minimum", "energy_eV": 0.59, "lengths_Å": {"H151–Si10": 1.49, "Si146–Si15": 4.5, "Si146–H151": 3.47}}, {"state": "intermediate 2", "is": "a minimum", "energy_eV": 0.61, "lengths_Å": {"H151–Si10": 1.49, "Si146–Si15": 4.57, "Si146–H151": 3.61}}, {"state": "saddle 2", "is": "a saddle", "energy_eV": 0.92, "lengths_Å": {"H151–Si10": 1.5, "Si146–Si15": 4.0, "Si146–H151": 3.31}, "angles_deg": {"Si146–H151–Si10": 112, "H151–Si146–Si15": 115}, "imaginary_wavenumber_per_cm": 80, "stiff_vibrations_per_cm": [1416, 1417, 2133, 2225, 2990, 3066, 3146], "bonded_neighbours_Å": {"Si10": "H151 1.50, Si26 2.37, Si22 2.38, Si9 2.44", "Si15": "Si16 2.32, Si31 2.38, Si27 2.38", "Si146": "H152 1.48, C147 1.85, Si11 2.23", "H151": "Si10 1.50"}, "loewdin_charges_e": {"Si10": 0.15, "Si15": -0.18, "Si146": 0.73, "H151": -0.07, "mean of all atoms": 0.04}, "gap_eV": {"r²SCAN+rVV10": 0.42, "HSE06-D3(BJ)": 0.74}, "dipole_e_Å": 0.17}, {"state": "the path's end", "is": "a minimum", "energy_eV": -0.67, "lengths_Å": {"H151–Si10": 1.49, "Si146–Si15": 2.41, "Si146–H151": 4.35}, "stiff_vibrations_per_cm": [1438, 1445, 2139, 2158, 3019, 3106, 3119], "bonded_neighbours_Å": {"Si10": "H151 1.49, Si22 2.36, Si26 2.36, Si9 2.40", "Si15": "Si27 2.35, Si16 2.39, Si31 2.40, Si146 2.41", "Si146": "H152 1.50, C147 1.87, Si15 2.41, Si11 2.41", "H151": "Si10 1.49"}, "loewdin_charges_e": {"Si10": 0.16, "Si15": -0.01, "Si146": 0.55, "H151": -0.04, "mean of all atoms": 0.04}, "moments_muB": {"cell": 0.0, "Si16": -0.58, "Si9": 0.57}, "gap_eV": {"r²SCAN+rVV10": 0.65, "HSE06-D3(BJ)": 0.98}, "dipole_e_Å": 0.11}]}, "structures": {"about": "Positions in Å of the reacting groups and the atoms that hold them, with the vacuum along +z. The slab is periodic in its plane, so two bonded atoms may be printed a cell apart. The minima and saddles are r²SCAN+rVV10's.", "the path's start": "Si9 0.83 7.69 14.91; Si10 3.14 7.69 14.80; Si11 8.30 7.68 15.00; Si15 8.30 11.51 15.20; Si16 10.51 11.57 14.53; Si22 3.74 5.66 13.80; Si26 3.74 9.72 13.80; Si27 7.80 9.65 13.79; Si31 7.79 13.36 13.80; Si146 7.20 7.48 17.07; C147 6.48 9.09 17.68; H151 6.11 6.50 16.83; H152 8.13 6.90 18.08", "saddle 1": "Si9 0.94 7.68 15.00; Si10 3.38 7.68 14.91; Si11 8.13 7.69 14.97; Si15 8.28 11.51 15.20; Si16 10.49 11.57 14.53; Si22 3.76 5.69 13.75; Si26 3.76 9.68 13.76; Si27 7.79 9.67 13.74; Si31 7.78 13.36 13.80; Si146 6.46 7.66 16.62; C147 6.27 9.14 17.74; H151 4.54 7.65 16.05; H152 6.40 6.38 17.38", "saddle 2": "Si9 0.60 7.69 15.31; Si10 3.02 7.70 15.02; Si11 8.48 7.63 14.82; Si15 8.32 11.54 15.20; Si16 10.53 11.58 14.51; Si22 3.69 5.75 13.84; Si26 3.68 9.65 13.83; Si27 7.76 9.72 13.77; Si31 7.77 13.37 13.79; Si146 6.90 7.98 16.36; C147 6.52 9.34 17.55; H151 3.60 7.72 16.39; H152 5.71 7.12 16.13", "the path's end": "Si9 0.83 7.69 14.95; Si10 3.22 7.69 14.97; Si11 8.37 7.88 14.98; Si15 8.43 11.29 14.99; Si16 10.81 11.50 14.91; Si22 3.73 5.71 13.80; Si26 3.76 9.67 13.80; Si27 7.87 9.60 13.46; Si31 7.75 13.32 13.89; Si146 7.62 9.60 16.50; C147 8.07 9.59 18.31; H151 3.71 7.69 16.38; H152 6.13 9.63 16.33"}, "notes_on_the_results": {"doubts": ["A further relaxation, which began with an unpaired electron on each lone dangling bond, lowered the path's end by 0.29 eV in r²SCAN+rVV10, and the values use that form. The way to it wasn't calculated, and any other state with two such bonds may be too high by about as much.", "In at least one state a bare dimer is flat, with opposed spins, where the clean face's are buckled. ", "The program warned of the lowest product in HSE06-D3(BJ) (dispersion reference change).", "The total spin changes between the path's start and saddle 1. The crossing between the spin states wasn't calculated, and may lie higher or slow the step.", "The total spin changes between saddle 1 and intermediate 1. The crossing between the spin states wasn't calculated, and may lie higher or slow the step.", "At saddle 2 none of the step's own bonds is clearly forming or breaking: each is either well beyond a bond's length or little changed by the unstable mode, in which H152 moves most. So it's either a very loose saddle or that of another motion on the way, such as a group's turning. Values that rest on it are this path's, and a better path may lie lower.", "The program warned of the electronic state or energy of saddle 1 (uncompensated moments)."]}, "run_times": ["relaxations with the learned potential PET-MAD and D3(BJ) (152 atoms): 120 s on 8 vCPUs (AMD EPYC).", "r²SCAN+rVV10 relaxation in our DFT code, with the learned potential PET-MAD choosing the steps, 30 runs (152 to 154 atoms): 57 to 1,917 s each on 16 vCPUs (AMD EPYC, Intel Xeon).", "r²SCAN+rVV10 single point in our DFT code, with a search for lower electronic states, 57 runs (152 atoms): 158 to 1,407 s each on 16 vCPUs (AMD EPYC, AMD EPYC 9755, Intel Xeon, Intel Xeon 6975P-C, Intel Xeon Platinum 8259CL).", "search for the step's paths with the learned potential PET-MAD and D3(BJ), 2 runs (152 atoms): 4,336 to 8,385 s each on 16 vCPUs (AMD EPYC).", "r²SCAN+rVV10 search for saddles and their ends in our DFT code, with the learned potential PET-MAD choosing the steps, 8 runs (152 atoms): 1,921 to 40,060 s each on 16 vCPUs (AMD EPYC, Intel Xeon).", "rev-vdW-DF2 single point in our DFT code, with a search for lower electronic states, 2 runs (152 atoms): 66 to 104 s each on 16 vCPUs (AMD EPYC).", "RPBE single point in our DFT code, with a search for lower electronic states, 2 runs (152 atoms): 83 to 90 s each on 16 vCPUs (Intel Xeon).", "HSE06-D3(BJ) single point in our DFT code, with a search for lower electronic states (152 atoms): 631 s on 16 vCPUs (AMD EPYC).", "rev-vdW-DF2 single points on 3 structures in our DFT code, with a search for lower electronic states, 3 runs (152 atoms): 414 to 520 s each on 16 vCPUs (AMD EPYC, Intel Xeon).", "RPBE single points on 3 structures in our DFT code, with a search for lower electronic states, 3 runs (152 atoms): 371 to 1,758 s each on 16 vCPUs (AMD EPYC, Intel Xeon).", "HSE06-D3(BJ) single points on 3 structures in our DFT code, with a search for lower electronic states (152 atoms): 3,928 s on 16 vCPUs (Intel Xeon).", "r²SCAN+rVV10 force constants by finite differences in our DFT code, 13 runs (152 atoms): 930 to 7,158 s each on 16 vCPUs (AMD EPYC, AMD EPYC 9755, Intel Xeon, Intel Xeon 6975P-C).", "rev-vdW-DF2 single points on 2 structures in our DFT code, with a search for lower electronic states (152 atoms): 636 s on 16 vCPUs (AMD EPYC 9755).", "RPBE single points on 2 structures in our DFT code, with a search for lower electronic states (152 atoms): 453 s on 16 vCPUs (Intel Xeon 6975P-C).", "HSE06-D3(BJ) single points on 2 structures in our DFT code, with a search for lower electronic states (152 atoms): 61 s on one H100.", "HSE06-D3(BJ) single points on 3 structures in our DFT code, with a search for lower electronic states, 2 runs (152 atoms): 73 to 89 s each on one H100.", "search for the lowest product with the learned potential PET-MAD and D3(BJ) (152 atoms): 668 s on 16 vCPUs (AMD EPYC).", "HSE06-D3(BJ) single point in our DFT code, with a search for lower electronic states (152 atoms): 21 s on one H100."]}